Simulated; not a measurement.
{"formula": "HfN", "space_group": "Fm-3m", "property": "phonon spectrum", "method": {"name": "harmonic phonons by finite displacements in r²SCAN", "program": "The DFT code for the forces and phonopy 4.13 for the interpolation, with our own scripts for the force constants and sums", "known_error": "In our tests on crystals that r²SCAN makes metals without moments, the entropy at 298 K was typically 2% from the measured one and at worst 13% too low (13 crystals), the highest optical frequency at Γ, without any longitudinal shift, typically 4% and at worst 14% (14), and the zone's boundary wasn't tested."}, "notes": ["The force constants are from frozen waves at 8 distinct wavevectors, on a superlattice that is at least 12 Å across.", "The electrons are smeared by 0.15 eV, which weakens any anomaly that comes from the Fermi surface.", "The sums over the modes are given whether or not the crystal survives to each temperature, and leave out anharmonicity, thermal expansion and the electrons' part.", "The k-points can move a metal's low modes far: in our tests a denser mesh raised one by half in one metal, and made a large imaginary one real in another.", "An instability that the Fermi surface causes between the calculated wavevectors could be missed, as could a weak one to a uniform strain.", "The Debye temperature is that of a Debye spectrum with the same mean frequency, and can lie far from the usual one, which rests on the sound waves.", "The dispersion's lines are in the reciprocal axes of the conventional cell, and run from Γ up to the wave that doubles the primitive cell. A point with * is interpolated, which is least sure for the lowest branches, and can make a real mode imaginary.", "The values leave out spin–orbit coupling.", "The remaining notes are on the crystal's structure and ground state.", "A real form can lie above another if it is made at high pressure or temperature. DFT can also misrank two forms, as r²SCAN puts rutile above anatase, and hcp Co above bcc."], "caution": "The crystal's structure or ground state is in some doubt; see the notes after the results.", "structure": {"cell": {"a": 4.525}, "sites": [["Hf", "4a", 0, 0, 0], ["N", "4b", 0.5, 0.5, 0.5]], "relaxed_in": "r²SCAN", "starting_structure": "a measured one from the Crystallography Open Database"}, "values": {"has_imaginary_modes": false, "highest_frequency_cm-1": 535, "optical_frequencies_at_gamma_cm-1": [492, 492, 492], "frequencies_at_zone_boundary_cm-1": {"L": [118, 118, 136, 487, 524, 524], "X": [147, 147, 155, 460, 507, 507]}, "dispersion_cm-1": {"(ζ, 0, 0)": {"ζ = 0": [0, 0, 0, 492, 492, 492], "ζ = 1/4*": [56, 56, 100, 488, 488, 518], "ζ = 1/2": [108, 108, 127, 484, 484, 513], "ζ = 3/4*": [128, 141, 141, 477, 499, 499], "ζ = 1": [147, 147, 155, 460, 507, 507]}, "(ζ, ζ, 0)": {"ζ = 0": [0, 0, 0, 492, 492, 492], "ζ = 1/4*": [76, 87, 132, 485, 503, 525], "ζ = 1/2": [107, 135, 142, 462, 505, 535], "ζ = 3/4*": [132, 132, 154, 442, 505, 528], "ζ = 1": [147, 147, 155, 460, 507, 507]}, "(ζ, ζ, ζ)": {"ζ = 0": [0, 0, 0, 492, 492, 492], "ζ = 1/8*": [52, 52, 94, 492, 503, 503], "ζ = 1/4": [96, 96, 150, 490, 521, 521], "ζ = 3/8*": [115, 115, 149, 489, 527, 527], "ζ = 1/2": [118, 118, 136, 487, 524, 524]}}, "density_of_states": {"bin_width_cm-1": 40, "percent_of_modes": [0, 1, 17, 31, 0, 0, 0, 0, 0, 0, 0, 9, 30, 11]}, "mean_frequency_cm-1": 313, "mean_frequency_by_element_cm-1": {"Hf": 134, "N": 493}, "debye_temperature_of_the_mean_frequency_K": 601, "widest_gap_cm-1": 279, "branch_groups": [{"branches": 3, "range_cm-1": [0, 163], "kinetic_energy_percent": {"Hf": 98}}, {"branches": 3, "range_cm-1": [442, 535], "kinetic_energy_percent": {"N": 98}}], "zero_point_energy_meV_per_atom": 58.2, "vibrational_free_energy_meV_per_atom": {"50 K": 58, "100 K": 56, "200 K": 44, "298 K": 24, "600 K": -75, "1000 K": -262}, "vibrational_entropy_J_per_K_mol_atoms": {"50 K": 1.8, "100 K": 6.9, "200 K": 15.9, "298 K": 23.2, "600 K": 38.6, "1000 K": 50.8}, "isochoric_heat_capacity_J_per_K_mol_atoms": {"50 K": 4.7, "100 K": 10.0, "200 K": 16.3, "298 K": 19.9, "600 K": 23.5, "1000 K": 24.4}, "isochoric_specific_heat_at_298_K_J_per_g_K": 0.207, "mean_on_site_force_constant_N_per_m": {"Hf": 218, "N": 203}, "rms_displacement_along_one_axis_at_298_K_Å": {"Hf": 0.055, "N": 0.062}, "rms_displacement_along_one_axis_at_0_K_Å": {"Hf": 0.028, "N": 0.051}}, "measured": ["Measured: Debye temperature 421 K (B1, calorimetric, computed per mole of metal atoms only, low-temperature specific heat).", "Measured: Debye temperature 291 K (NaCl type, 298 K, diffraction, X-ray Debye-Waller factors).", "Measured: Debye temperature 421 K (B1, calorimetric, computed per mole of metal atoms, not per mole of all atoms, low-temperature specific heat).", "Measured: heat capacity 40.4 J/(mol K).", "Measured: heat capacity 40.4 J/(mol K), or 20.2 J/(K·mol of atoms).", "Measured: standard entropy 45.2 J/(mol K) (cubic, 298 K).", "Measured: standard entropy 45.66 J/(mol K), or 22.83 J/(K·mol of atoms) (298 K)."], "ground_state": {"method": "r²SCAN", "program": "dft", "energy_above_hull_meV_per_atom": 39, "magnetic_order": "none"}, "notes_on_the_results": {"notes": ["The zone's boundary is listed only where a wave doubles the cell. The softest mode there has 100% of its kinetic energy on Hf, and moves the atoms mostly across the wavevector. Hf moves furthest.", "The remaining notes are on the crystal's structure and ground state.", "The crystal lies 39 meV per atom above another structure of this formula, one from OQMD in space group P6_3/mmc."]}, "run_times": {"this_property": ["r²SCAN single point (2 atoms, 24×24×24 k-mesh): 4 s on 4 vCPUs (AMD EPYC).", "r²SCAN single point, 11 runs: from 26 s (2 atoms, 24×24×24 k-mesh) to 2.5 min (8 atoms, 3,456 k-points) on 16 vCPUs, summing to 13 min.", "phonopy, phonon spectrum and thermal properties from given force constants (2 atoms): 2 s on 4 vCPUs (AMD EPYC).", "phonopy, phonon density of states from given force constants (2 atoms): 2 s on 4 vCPUs (AMD EPYC).", "phonopy, phonon dispersion from given force constants (2 atoms): 1 s on 4 vCPUs (AMD EPYC).", "Together these used 3.4 vCPU-hours."]}}